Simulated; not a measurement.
{"material": "amorphous LaAlO₃", "defect": "Zn in place of Al", "method": "These results are calculated by density functional theory, in the hybrid HSE06 unless a key names another functional. The film is modelled by 6 periodic cells, with no surface, which were chosen from 8 for a low energy and a wide gap. First the learned potential PET-MAD-S 1.6 quenched them from the melt at about 60 K/ps, with springs to keep hot anions from pairing. r²SCAN then aged each by keeping whichever of over 100 local disturbances lowered it, and r²SCAN+rVV10 relaxed it to zero stress. Plain r²SCAN then relaxed its atoms once more. Each site is a random Al atom of a cell. The film only relaxes about the defect, and isn't melted or annealed with it, so an impurity that was there during growth may be bonded otherwise. Our plane-wave PAW DFT code relaxed each charge at fixed volume and spin, first in r²SCAN (500 eV) from distorted starts and from the neighbouring charges' structures, and then in HSE06 (450 eV) from the best of those, at the k-point (¼, ¼, ¼), with Γ too for the band edges. Spin–orbit coupling and zero-point motion are left out. Charged cells have Kumagai and Oba's correction, and vertical levels that of Gake et al., both in our own code, with the film's dielectric constants from perturbation theory in r²SCAN, at Γ in one to three of its cells.", "known_error": "In our tests, mostly on vacancies, H and main-group guests in oxides and nitrides, a site's thermodynamic level in HSE06 moved by 0.05 eV in VASP at the same structures (root mean square), by 0.2 in a cell four times as large, and by 0.2 with 60% more starts, which moved a mean of six sites by 0.1. Most hardly moved, and a few by 1 eV or more. Those starts moved HSE06's vertical levels by 0.4 eV, and formation energies in both HSE06 and r²SCAN by 0.2, apart from two sites in Si₃N₄. Where we compared them, HSE06's gaps of such cells lay from about 1.5 eV under measured ones (SiO₂ and AlN) to about 1 over (Nb₂O₅), so whether a level near an edge is in a real film's gap isn't settled.", "check_against_measurements": "In HSE06, eleven vertical levels in amorphous oxides were 0.9 eV from measured absorption, photoemission and detrapping energies (root mean square), which misses our bar of 0.6, though an absorption also has the attraction that these leave out. The error in a change was 1.2 eV, against 2.1 for predicting none. HSE06's thermodynamic levels in two silicate glasses failed against redox potentials in melts: under 80% of pairs were in order, and changes were worse than predicting none. A melt compensates each charge and these cells don't, and the errors follow the defect's charge, by about 1 eV for each unit.", "definitions": "A level is the Fermi level at which two relaxed charges are equal in energy, whatever barrier lies between them. A vertical level keeps the atoms of its first charge, and has no attraction between electron and hole. Each method's edges are its own highest filled and lowest empty levels of the same cell with nothing added. They can be tail states, and they and the film's own traps can lie on the miscoordinated atoms that a fast quench leaves. U is the level at which a charge gains an electron less that at which it loses one. It is given only at sites where every carrier is on or beside the defect, and the spin on the Zn changes in both steps with no bond between anions made or broken, so its mean needn't be the difference of the mean levels. A carrier counts as spread if under about half of it lies in a sphere of 15 atoms' volume. So small a cell can't hold a shallow, hydrogen-like state. A state with no unpaired electron is spin-restricted. Each method has its own state of each charge, which is the lowest that it found, except that one with a spread carrier has to be 0.7 eV lower to count, and one with a carrier trapped elsewhere 0.5 eV. Charges that weren't tried can be lower, as the film itself can trap further carriers. A bond is any contact within 0.45 Å of the covalent radii's sum that no third atom bridges at over 80°. Formation energies have the Fermi level at the method's own valence edge, and exchange atoms with hcp Zn and fcc Al. They leave out what the glass itself gained, where undoing the defect shows a gain. If the Zn held all the change, its formal valence would be the charge plus 3. An atom's spin or share is that in its Voronoi cell.", "charges_tried": ["0", "−1"], "site": "3 of 6", "place_angstrom": [5.39, 3.03, 1.18], "bonds_of_the_Al_that_was_there_in_r2scan": "O at 1.74, O at 1.75, O at 1.76, O at 1.78 Å", "the_host_cells_atoms_by_number_of_bonds_in_r2scan": {"Al": {"4": 19, "5": 2}, "La": {"6": 5, "7": 14, "8": 1, "9": 1}, "O": {"3": 23, "4": 38, "5": 2}}, "structure_before_relaxing_made_from_the_r2scan_host": {"lattice_angstrom": [[11.332, 0.289, -0.009], [0.288, 11.696, -0.043], [-0.014, -0.048, 11.391]], "positions_angstrom": {"Al1": [4.22, 6.89, 7.41], "Al2": [6.36, 9.76, 7.39], "Al3": [9.14, 10.61, 2.64], "Al4": [6.61, 5.69, 11.42], "Al5": [6.02, 2.15, 4.17], "Al6": [9.27, 9.07, 5.25], "Al7": [6.73, 0.78, 8.24], "Al8": [10.69, 9.24, 0.41], "Al9": [2.46, 10.74, 2.76], "Al10": [7.41, 11.11, 5.25], "Al11": [1.83, 2.21, 9.28], "Al12": [9.64, 5.77, 4.71], "Al13": [2.27, 3.76, 0.57], "Al14": [2.52, 9.67, 0.08], "Al15": [8.37, 2.14, 6.21], "Al16": [7.69, 10.4, 10.29], "Al17": [0.33, 8.42, 3.4], "Al18": [1.83, 5.72, 2.81], "Al19": [10.42, 1.6, 8.35], "Al20": [4.08, 7.48, 1.73], "La21": [7.16, 7.53, 2.71], "La22": [0.74, 7.24, 6.71], "La23": [10.28, 5.28, 1.05], "La24": [4.07, 8.84, 4.82], "La25": [1.41, 10.44, 8.62], "La26": [11.18, 1.09, 0.65], "La27": [5.16, 8.24, 10.09], "La28": [1.58, 6.44, 10.12], "La29": [5.7, 11.02, 2.06], "La30": [7.32, 6.85, 6.57], "La31": [8.86, 7.44, 9.9], "La32": [4.57, 4.0, 8.62], "La33": [3.71, 0.55, 6.22], "La34": [1.33, 3.65, 6.16], "La35": [4.19, 0.34, 10.24], "La36": [10.05, 4.83, 7.87], "La37": [11.36, 0.13, 5.2], "La38": [4.44, 5.01, 4.81], "La39": [2.5, 2.06, 3.14], "La40": [8.19, 2.7, 10.36], "La41": [8.75, 2.63, 3.09], "O42": [0.9, 5.41, 8.15], "O43": [11.14, 5.66, 5.6], "O44": [5.4, 5.62, 7.05], "O45": [6.68, 6.4, 9.81], "O46": [0.99, 8.23, 8.74], "O47": [1.59, 5.32, 1.06], "O48": [2.4, 3.65, 10.2], "O49": [7.17, 2.9, 5.22], "O50": [5.68, 11.31, 8.11], "O51": [2.44, 10.52, 6.48], "O52": [1.12, 2.66, 1.25], "O53": [5.78, 10.42, 5.69], "O54": [2.11, 4.34, 3.9], "O55": [7.66, 9.73, 2.36], "O56": [4.38, 2.38, 4.61], "O57": [1.89, 9.23, 3.41], "O58": [7.91, 9.44, 6.34], "O59": [3.21, 10.84, 1.17], "O60": [9.77, 1.91, 5.15], "O61": [5.22, 8.37, 7.45], "O62": [3.37, 9.92, 9.95], "O63": [4.96, 8.77, 2.56], "O64": [3.75, 3.53, 1.46], "O65": [8.91, 7.47, 4.58], "O66": [0.89, 0.22, 2.89], "O67": [9.0, 2.55, 7.82], "O68": [10.5, 9.46, 2.22], "O69": [1.67, 1.52, 5.32], "O70": [3.71, 6.55, 9.04], "O71": [6.22, 3.98, 11.37], "O72": [3.38, 6.54, 3.02], "O73": [3.4, 4.09, 6.66], "O74": [10.83, 7.5, 11.33], "O75": [9.23, 0.47, 2.06], "O76": [9.17, 9.74, -0.37], "O77": [10.13, 1.41, 10.04], "O78": [1.7, 0.75, 10.23], "O79": [11.07, 11.86, 7.42], "O80": [11.04, 9.12, 5.07], "O81": [8.59, 5.1, 5.97], "O82": [5.89, 6.99, 4.61], "O83": [8.08, 6.33, 0.85], "O84": [9.42, 4.93, 10.08], "O85": [7.49, 0.6, 6.64], "O86": [9.46, 3.07, 0.93], "O87": [0.76, 9.86, 11.37], "O88": [0.43, 2.48, 8.23], "O89": [7.25, 9.23, 8.97], "O90": [6.58, 0.5, 3.95], "O91": [6.18, 2.37, 8.69], "O92": [3.1, 7.04, 6.08], "O93": [3.8, 11.29, 3.76], "O94": [7.56, 0.32, 9.71], "O95": [3.06, 8.03, 0.41], "O96": [5.42, 6.73, 0.87], "O97": [9.02, 10.65, 4.44], "O98": [5.25, 1.35, 0.69], "O99": [0.45, 6.73, 3.13], "O100": [9.46, 4.92, 3.2], "O101": [3.29, 1.79, 8.36], "O102": [9.52, 7.13, 7.76], "O103": [6.15, 10.3, -0.23], "O104": [6.32, 3.06, 2.68], "Zn105": [5.39, 3.03, 1.18]}}, "gap_in_hse06_ev": 5.32, "gap_in_r2scan_ev": 4.25, "levels": [{"charges": "0/−1", "above_valence_edge_in_hse06_ev": 0.85, "below_conduction_edge_in_hse06_ev": 4.47, "above_valence_edge_in_r2scan_ev": 0.27, "notes_on_hse06": ["Here the spin changes on the atoms beside the Zn, and hardly on the Zn itself."]}], "vertical_levels": [{"from_charge": "0", "to_charge": "−1", "above_valence_edge_in_hse06_ev": 2.41, "below_conduction_edge_in_hse06_ev": 2.91}], "states_in_hse06": [{"charge": "0", "unpaired_electrons": 1, "carriers": "on or beside the defect", "lowest_of_the_charges_tried_at_fermi_levels": "below 0.85 eV", "formation_energy_in_r2scan_ev": 6.36, "bonds_of_the_added_Zn": "O at 1.88, O at 1.91, O at 1.93, O at 1.98 Å", "atoms_with_most_spin": [{"atom": "O64", "spin": 0.53, "from_the_added_atom_angstrom": 1.9, "bonds": "Al at 1.77, Zn at 1.93, La at 2.53 Å"}, {"atom": "O98", "spin": 0.43, "from_the_added_atom_angstrom": 2.0, "bonds": "Zn at 1.98, La at 2.41, La at 2.57, La at 2.84 Å"}], "other_minima": [{"uncorrected_energy_over_this_in_hse06_ev": -0.46, "unpaired_electrons": 1, "carriers": "some trapped elsewhere in the film"}], "unpaired_electrons_tried_in_either_method": [1], "starts": {"HSE06": 4, "r²SCAN": 9}, "largest_force_ev_per_angstrom": 0.042, "relaxed_positions_of_atoms_that_moved_over_0.15_angstrom": {"La39": [2.63, 1.99, 3.06], "O45": [6.75, 6.6, 9.78], "O49": [7.29, 2.82, 5.2], "O71": [6.3, 4.1, 11.1], "O98": [4.53, 1.44, 1.03], "O103": [6.12, 10.46, -0.18], "O104": [6.6, 2.94, 2.67], "Zn105": [5.54, 3.13, 1.12]}}, {"charge": "−1", "unpaired_electrons": 0, "lowest_of_the_charges_tried_at_fermi_levels": "above 0.85 eV", "formation_energy_in_r2scan_ev": 6.63, "correction_included_in_hse06_ev": 0.08, "bonds_of_the_added_Zn": "O at 1.91, O at 1.93, O at 1.96, O at 1.97 Å", "unpaired_electrons_tried_in_either_method": [0], "starts": {"HSE06": 1, "r²SCAN": 7}, "largest_force_ev_per_angstrom": 0.007, "relaxed_positions_of_atoms_that_moved_over_0.15_angstrom": {"O45": [6.73, 6.55, 9.79], "O64": [3.63, 3.68, 1.58], "O71": [6.25, 4.06, 11.11], "O98": [4.91, 1.2, 0.83], "O104": [6.52, 3.03, 2.72]}}]}